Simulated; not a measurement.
{"formula": "La5RuSn2", "space_group": "Pbam", "property": "surface energy and work function", "of": {"face": "(1 1 0)", "terminations": ["Sn, with 2 La at 0.60 Å beneath it as cut", "La, with La at 0.44 Å and Sn at 0.53 Å beneath it as cut"]}, "method": {"name": "r²SCAN on a slab", "program": "dft", "known_error": "In our r²SCAN tests, work functions were 0.2 eV too low on average and up to 0.7 (37 faces of 16 crystals), and five elements' mean surface energies within 21% of measurement; compounds' are untested."}, "notes": ["The surface stress is rough: in our test on one face of a metal, it went from 0.8 to 1.9 N/m with the mesh and the thickness.", "The cut breaks 15.0 La–Sn (3.31 to 3.54 Å) and 10.9 La–La (3.63 to 4.00 Å) bonds per nm², for the two new faces together.", "The slab's two sides differ, so its energy and stress are their means, and any pair of numbers is in the order of the terminations.", "The slab is bare and stoichiometric. A learned potential (PET-OMat) chose its cut and starting positions, from which r²SCAN relaxed it, with its middle held. A reconstruction may have been missed, and no other thickness was tried.", "The values leave out spin–orbit coupling."], "structure": {"cell": {"a": 8.375, "b": 12.643, "c": 4.826}, "sites": [["La", "2a", 0, 0, 0], ["La", "4g", 0.1253, 0.3042, 0], ["La", "4h", 0.1921, 0.5664, 0.5], ["Ru", "2c", 0, 0.5, 0], ["Sn", "4h", 0.0845, 0.8294, 0.5]], "relaxed_in": "r²SCAN", "starting_structure": "a calculated one from the Alexandria database", "slab": {"atoms": 32, "thickness_A": 14.0, "surface_cell": {"a": 4.83, "b": 15.17, "gamma": 90.0}}}, "values": {"mean_surface_energy_J_per_m2": 0.9, "work_function_eV": [2.85, 2.58], "mean_tensile_surface_stress_averaged_over_directions_N_per_m": 0.9, "outer_atoms_move_out_from_slab_middle_A": [{"Sn": -0.26}, {"La": -0.14}]}, "ground_state": {"method": "r²SCAN", "program": "dft", "energy_above_hull_meV_per_atom": 0, "magnetic_order": "none"}, "notes_on_the_results": {"notes": ["Another cut of this face gives 0.91 J/m², as the mean of its two sides.", "Another cut of this face gives 0.96 J/m²."]}, "run_times": {"this_property": ["The learned potential PET-OMat, first guess at the structure, which DFT may not use (16 atoms): 11 s on 4 vCPUs (AMD EPYC).", "The learned potential PET-OMat, screening and relaxations of candidate slabs, 3 runs (at most 112 atoms): from 33 s (1 face) to 4.3 min (14 faces) on 16 vCPUs (Intel Xeon), summing to 6.3 min.", "r²SCAN relaxation in a fixed cell, 5 runs (cell with vacuum): from 75 s (16 atoms, 40 k-points, 5 steps) to 5.0 min (64 atoms, 12 k-points, 10 steps) on 16 vCPUs, summing to 18 min.", "r²SCAN single point, 9 runs: from 74 s (16 atoms, 84 k-points, cell with vacuum) to 6.6 min (64 atoms, 24 k-points, cell with vacuum) on 16 vCPUs (Intel Xeon), summing to 30 min.", "Together these used 14 vCPU-hours.", "These runs were for 5 cuts of its faces together."]}}